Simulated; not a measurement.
{"series": "Core levels of the products of the adsorption of fluorinating gases on bare Ir(111)", "what_changes": "the gas", "about": "These values are gathered from the members' own records, and the series may have further members that aren't given here. A pair of members is compared in the methods that have both. The methods disagree on it if two put it in opposite orders, each by more than any stated margin, and it's otherwise too close to tell if one is within that margin. Signs are counted likewise. A percentage is null where the mean size is within the margin. Agreement between methods doesn't show that they're right.", "quantities": [{"quantity": "F 1s binding energy from the Fermi level, in eV", "methods_and_checks": ["Plane-wave PAW DFT in VASP 6.6.1, as the difference of total energies with and without a core hole, corrected on a surface for the hole's periodic images. Each functional takes the same structure, which r²SCAN+rVV10 in our DFT code relaxed, mostly from a learned potential's proposal. Each element's binding energies are tied to one measured line, so the functionals' agreement on their size shows little, and it's their changes between members that test them. The runs have a frozen core, and on our test molecules r²SCAN's 2p shifts of Al, Si, P and S were on average 6 to 7% larger than all-electron PySCF's, by up to 0.6 eV, and some metals' were off by as large a share or more. A small shift whose initial- and final-state parts nearly cancel can be off by a larger one. A member with unlike atoms of an element gives the sort that its note names. Unless the quantity names an element, that atom can be of another element from one member to the next, as the one that binds comes first. Outside metals each face has its own zero, its vacuum level, so a change of binding energy between faces includes that of their potentials, and spectra wouldn't show it as it stands. Members can differ in their site and coverage, and their own records have the known errors."], "members": [{"member": "F2", "note": "1s of F, bonded to Ir of the surface; its sort is unchecked against measurements", "r²SCAN": 681.72, "RPBE": 681.87, "PBEsol": 681.94}, {"member": "NF3", "note": "1s of F, bonded to Ir of the surface; its sort is unchecked against measurements", "r²SCAN": 681.74, "RPBE": 681.86, "PBEsol": 681.95}, {"member": "SF4", "note": "1s of F, bonded to Ir of the surface; its sort is unchecked against measurements", "r²SCAN": 681.68, "RPBE": 681.82, "PBEsol": 681.89}, {"member": "SF6", "note": "1s of F, bonded to Ir of the surface; its sort is unchecked against measurements", "r²SCAN": 681.96, "RPBE": 682.04, "PBEsol": 682.14}, {"member": "ClF3", "note": "1s of F, bonded to Ir of the surface; its sort is unchecked against measurements", "r²SCAN": 681.78, "RPBE": 681.91, "PBEsol": 681.99}, {"member": "XeF2", "note": "1s of F, bonded to Ir of the surface; its sort is unchecked against measurements", "r²SCAN": 681.85, "RPBE": 681.96, "PBEsol": 682.05}], "agreement": {"margin": 0.1, "all methods": {"on_each_member's_sign": {"agree": 6, "disagree": 0}, "on_each_pair's_order": {"agree": 5, "disagree": 0, "too_close_to_tell": 10}}, "RPBE against r²SCAN": {"on_each_member's_sign": {"agree": 6, "disagree": 0}, "on_each_pair's_order": {"agree": 5, "disagree": 0, "too_close_to_tell": 10}, "mean_difference": 0.122, "mean_absolute_difference_as_percent_of_the_mean_size": 0.0, "mean_absolute_difference_in_changes_between_members_as_percent_of_their_mean_size": 24.6}, "PBEsol against r²SCAN": {"on_each_member's_sign": {"agree": 6, "disagree": 0}, "on_each_pair's_order": {"agree": 6, "disagree": 0, "too_close_to_tell": 9}, "mean_difference": 0.205, "mean_absolute_difference_as_percent_of_the_mean_size": 0.0, "mean_absolute_difference_in_changes_between_members_as_percent_of_their_mean_size": 12.6}}}, {"quantity": "shift of the named atom's line from the free molecule's, in eV", "methods_and_checks": ["Plane-wave PAW DFT in VASP 6.6.1, as the difference of total energies with and without a core hole, corrected on a surface for the hole's periodic images. Each functional takes the same structure, which r²SCAN+rVV10 in our DFT code relaxed, mostly from a learned potential's proposal. Each element's binding energies are tied to one measured line, so the functionals' agreement on their size shows little, and it's their changes between members that test them. The runs have a frozen core, and on our test molecules r²SCAN's 2p shifts of Al, Si, P and S were on average 6 to 7% larger than all-electron PySCF's, by up to 0.6 eV, and some metals' were off by as large a share or more. A small shift whose initial- and final-state parts nearly cancel can be off by a larger one. A member with unlike atoms of an element gives the sort that its note names. Unless the quantity names an element, that atom can be of another element from one member to the next, as the one that binds comes first. Outside metals each face has its own zero, its vacuum level, so a change of binding energy between faces includes that of their potentials, and spectra wouldn't show it as it stands. Members can differ in their site and coverage, and their own records have the known errors."], "members": [{"member": "F2", "note": "1s of F, bonded to Ir of the surface; counted from free F2's F bonded to F; its sort is unchecked against measurements", "r²SCAN": -9.46, "RPBE": -9.45, "PBEsol": -9.26}, {"member": "NF3", "note": "1s of F, bonded to Ir of the surface; counted from free NF3's F bonded to N; its sort is unchecked against measurements", "r²SCAN": -7.49, "RPBE": -7.38, "PBEsol": -7.18}, {"member": "SF4", "note": "2p3/2 of S in F3S, bonded to 3 F, and to 3 Ir of the surface; counted from free SF4's S bonded to 4 F; its sort is unchecked against measurements", "r²SCAN": -5.72, "RPBE": -5.59, "PBEsol": -5.37}, {"member": "SF6", "note": "2p3/2 of S in F3S, bonded to 3 F, and to Ir of the surface; counted from free SF6's S bonded to 6 F; its sort is unchecked against measurements", "r²SCAN": -6.41, "RPBE": -6.35, "PBEsol": -6.1}, {"member": "ClF3", "note": "2p3/2 of Cl, bonded to 3 Ir of the surface; counted from free ClF3's Cl bonded to 3 F; its sort is unchecked against measurements", "r²SCAN": -8.5, "RPBE": -8.3, "PBEsol": -8.03}, {"member": "XeF2", "note": "3d5/2 of Xe, bonded to Ir of the surface; counted from free XeF2's Xe bonded to 2 F; its sort is unchecked against measurements", "r²SCAN": -4.98, "RPBE": -4.95, "PBEsol": -4.8}], "agreement": {"margin": 0.1, "all methods": {"on_each_member's_sign": {"agree": 6, "disagree": 0}, "on_each_pair's_order": {"agree": 15, "disagree": 0}}, "RPBE against r²SCAN": {"on_each_member's_sign": {"agree": 6, "disagree": 0}, "on_each_pair's_order": {"agree": 15, "disagree": 0}, "mean_difference": 0.09, "mean_absolute_difference_as_percent_of_the_mean_size": 1.3, "mean_absolute_difference_in_changes_between_members_as_percent_of_their_mean_size": 4.1}, "PBEsol against r²SCAN": {"on_each_member's_sign": {"agree": 6, "disagree": 0}, "on_each_pair's_order": {"agree": 15, "disagree": 0}, "mean_difference": 0.303, "mean_absolute_difference_as_percent_of_the_mean_size": 4.3, "mean_absolute_difference_in_changes_between_members_as_percent_of_their_mean_size": 6.0}}}, {"quantity": "shift from the substrate's own line, of a surface atom that the species has changed, in eV", "methods_and_checks": ["Plane-wave PAW DFT in VASP 6.6.1, as the difference of total energies with and without a core hole, corrected on a surface for the hole's periodic images. Each functional takes the same structure, which r²SCAN+rVV10 in our DFT code relaxed, mostly from a learned potential's proposal. Each element's binding energies are tied to one measured line, so the functionals' agreement on their size shows little, and it's their changes between members that test them. The runs have a frozen core, and on our test molecules r²SCAN's 2p shifts of Al, Si, P and S were on average 6 to 7% larger than all-electron PySCF's, by up to 0.6 eV, and some metals' were off by as large a share or more. A small shift whose initial- and final-state parts nearly cancel can be off by a larger one. A member with unlike atoms of an element gives the sort that its note names. Unless the quantity names an element, that atom can be of another element from one member to the next, as the one that binds comes first. Outside metals each face has its own zero, its vacuum level, so a change of binding energy between faces includes that of their potentials, and spectra wouldn't show it as it stands. Members can differ in their site and coverage, and their own records have the known errors."], "members": [{"member": "F2", "note": "4f7/2 of surface Ir bonded to 9 Ir, and to F of the species; its sort is unchecked against measurements", "r²SCAN": 0.13, "RPBE": 0.13, "PBEsol": 0.14}, {"member": "NF3", "note": "4f7/2 of surface Ir bonded to 9 Ir, and to N of the species; its sort is unchecked against measurements", "r²SCAN": 0.46, "RPBE": 0.39, "PBEsol": 0.38}, {"member": "SF4", "note": "4f7/2 of surface Ir bonded to 9 Ir, and to F of the species; its sort is unchecked against measurements", "r²SCAN": 0.15, "RPBE": 0.15, "PBEsol": 0.15}, {"member": "SF6", "note": "4f7/2 of surface Ir bonded to 9 Ir, and to F of the species; its sort is unchecked against measurements", "r²SCAN": 0.07, "RPBE": 0.07, "PBEsol": 0.08}, {"member": "ClF3", "note": "4f7/2 of surface Ir bonded to 9 Ir, and to F of the species; its sort is unchecked against measurements", "r²SCAN": 0.13, "RPBE": 0.13, "PBEsol": 0.14}, {"member": "XeF2", "note": "4f7/2 of surface Ir bonded to 9 Ir, and to F of the species; its sort is unchecked against measurements", "r²SCAN": 0.1, "RPBE": 0.1, "PBEsol": 0.11}], "agreement": {"margin": 0.1, "all methods": {"on_each_member's_sign": {"agree": 4, "disagree": 0, "too_close_to_tell": 2}, "on_each_pair's_order": {"agree": 5, "disagree": 0, "too_close_to_tell": 10}}, "RPBE against r²SCAN": {"on_each_member's_sign": {"agree": 4, "disagree": 0, "too_close_to_tell": 2}, "on_each_pair's_order": {"agree": 5, "disagree": 0, "too_close_to_tell": 10}, "mean_difference": -0.0117, "mean_absolute_difference_as_percent_of_the_mean_size": 6.7, "mean_absolute_difference_in_changes_between_members_as_percent_of_their_mean_size": 16.7}, "PBEsol against r²SCAN": {"on_each_member's_sign": {"agree": 4, "disagree": 0, "too_close_to_tell": 2}, "on_each_pair's_order": {"agree": 5, "disagree": 0, "too_close_to_tell": 10}, "mean_difference": -0.00667, "mean_absolute_difference_as_percent_of_the_mean_size": 11.5, "mean_absolute_difference_in_changes_between_members_as_percent_of_their_mean_size": 22.9}}}, {"quantity": "S 2p3/2 binding energy from the Fermi level, in eV", "methods_and_checks": ["Plane-wave PAW DFT in VASP 6.6.1, as the difference of total energies with and without a core hole, corrected on a surface for the hole's periodic images. Each functional takes the same structure, which r²SCAN+rVV10 in our DFT code relaxed, mostly from a learned potential's proposal. Each element's binding energies are tied to one measured line, so the functionals' agreement on their size shows little, and it's their changes between members that test them. The runs have a frozen core, and on our test molecules r²SCAN's 2p shifts of Al, Si, P and S were on average 6 to 7% larger than all-electron PySCF's, by up to 0.6 eV, and some metals' were off by as large a share or more. A small shift whose initial- and final-state parts nearly cancel can be off by a larger one. A member with unlike atoms of an element gives the sort that its note names. Unless the quantity names an element, that atom can be of another element from one member to the next, as the one that binds comes first. Outside metals each face has its own zero, its vacuum level, so a change of binding energy between faces includes that of their potentials, and spectra wouldn't show it as it stands. Members can differ in their site and coverage, and their own records have the known errors."], "members": [{"member": "SF4", "note": "2p3/2 of S in F3S, bonded to 3 F, and to 3 Ir of the surface; its sort is unchecked against measurements", "r²SCAN": 166.12, "RPBE": 166.05, "PBEsol": 166.04}, {"member": "SF6", "note": "2p3/2 of S in F3S, bonded to 3 F, and to Ir of the surface; its sort is unchecked against measurements", "r²SCAN": 168.11, "RPBE": 167.86, "PBEsol": 167.83}], "agreement": {"margin": 0.1, "all methods": {"on_each_member's_sign": {"agree": 2, "disagree": 0}, "on_each_pair's_order": {"agree": 1, "disagree": 0}}, "RPBE against r²SCAN": {"on_each_member's_sign": {"agree": 2, "disagree": 0}, "on_each_pair's_order": {"agree": 1, "disagree": 0}, "mean_difference": -0.16, "mean_absolute_difference_as_percent_of_the_mean_size": 0.1, "mean_absolute_difference_in_changes_between_members_as_percent_of_their_mean_size": 9.0}, "PBEsol against r²SCAN": {"on_each_member's_sign": {"agree": 2, "disagree": 0}, "on_each_pair's_order": {"agree": 1, "disagree": 0}, "mean_difference": -0.18, "mean_absolute_difference_as_percent_of_the_mean_size": 0.1, "mean_absolute_difference_in_changes_between_members_as_percent_of_their_mean_size": 10.1}}}]}